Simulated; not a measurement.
{"formula": "TlPuI4", "space_group": "C2/m", "property": "relaxed structure and formation energy", "method": {"name": "r²SCAN+rVV10", "program": "dft", "known_error": "On compounds of Pa to Cm in our tests, with or without rVV10, it missed over 50 measured formation enthalpies by 0.07 to 0.08 eV per atom and 147 volumes by 2.2% on average. Its competing phases and elements may have used any of our builds."}, "notes": ["A learned potential took the relaxation's first steps, and DFT finished it. No distortion of lower symmetry was looked for, except any that an order of spins or orbitals brings, so the crystal may be unstable against one.", "The values with spin–orbit coupling rest on a further run, with no atom moved and the spins started along c. All the others leave it out. With Pa to Cm we haven't tested the coupling's effect on the formation energy against measurement, and it can differ much between functionals and between programs.", "In our tests the cohesive energies of Th to Cm missed by up to 1 eV per atom.", "Without spin–orbit coupling, which lowers free atoms of Tl, Pb, Bi and Po, the cohesive energy is too high.", "The density takes Pu's mass number as 244.", "A label such as I1 counts that element's sites, in the structure's order.", "Our list of phases has no other structure of this formula, so none was compared.", "A partly filled 5f shell has several states in r²SCAN, and a calculation can end in one that is up to 0.1 eV per atom above the lowest, with another gap and another ranking of the magnetic orders.", "The moments on plutonium are the spins alone, without the orbital moment, which opposes the spin and is usually as large or larger. The real moments on plutonium, and their order, may be quite different, or they may vanish. With five 5f electrons plutonium's real moment is about 1 μB at most, and with six it is zero, so a larger spin here doesn't mean a larger real moment.", "Plutonium has no stable isotope, so this crystal is radioactive.", "Its gap is called direct or indirect in the zone of the magnetic cell, which is twice as large as the crystal's primitive cell and folds its bands. r²SCAN puts the filled 5f levels of plutonium too high and the empty ones too low, so the real gap may be much wider than r²SCAN's, as it was by 1.5 to 2 eV in our tests of three dioxides.", "With spin–orbit coupling a gap in r²SCAN+rVV10 is usually too narrow, so it needn't be nearer the real one than the gap without.", "r²SCAN+rVV10 can choose the wrong magnetic order, or give one to a crystal that really has none."], "structure": {"cell": {"a": 13.846, "b": 4.613, "c": 8.566, "beta": 103.11}, "sites": [["Tl", "2a", 0, 0, 0], ["Pu", "2d", 0, 0.5, 0.5], ["I", "4i", 0.127, 0, 0.3994], ["I", "4i", 0.3652, 0, 0.1645]], "relaxed_in": "r²SCAN+rVV10", "before_relaxation": {"source": "a calculated one from the Alexandria database", "space_group": "C2/m", "cell": {"a": 14.811, "b": 4.625, "c": 8.742, "beta": 101.83}, "sites": [["Tl", "2a", 0, 0, 0], ["Pu", "2d", 0, 0.5, 0.5], ["I", "4i", 0.1191, 0, 0.3987], ["I", "4i", 0.3756, 0, 0.1745]]}}, "values": {"formation_energy_eV_per_atom": -1.155, "energy_above_hull_meV_per_atom": 35, "cohesive_energy_eV_per_atom": 3.13, "band_gap_eV": 0.99, "gap_is_direct": true, "least_direct_gap_eV": 0.99, "density_g_per_cm3": 5.96, "volume_Å3_per_atom": 44.41, "magnetic_order": "antiferromagnetic", "kind_of_order_is_decided_in_this_method": true, "net_moment_μB_per_formula_unit": 0.0, "formation_energy_with_spin_orbit_eV_per_atom": -1.1, "band_gap_with_spin_orbit_eV": 0.83, "dimensions_of_bonding": 2, "is_polar": false, "nearest_neighbours_Å": {"Pu–I": 3.05, "Tl–I": 3.46}, "neighbours": {"Tl": "6 I (4 at 3.46 and 2 at 3.47 Å) [TlI₆ octahedron, angles 78 to 102°]", "Pu": "6 I (2 at 3.05 and 4 at 3.14 Å) [PuI₆ octahedron, angles 85 to 95°]", "I1": "2 Pu at 3.14 Å (95° apart) and 1 Tl at 3.47 Å", "I2": "1 Pu at 3.05 Å and 2 Tl at 3.46 Å"}, "lowest_mixture_of_other_formulas": [{"formula": "PuI3", "space_group": "Cmcm", "share_of_atoms": 0.667, "formation_energy_eV_per_atom": -1.423, "structure_is_from": "the Materials Project"}, {"formula": "TlI", "space_group": "Cmcm", "share_of_atoms": 0.333, "formation_energy_eV_per_atom": -0.724, "structure_is_from": "the Materials Project"}], "energy_above_that_mixture_meV_per_atom": 35}, "notes_on_the_results": {"notes": ["The hull is built from a list of measured and predicted phases of these elements, in the same method. Most of those were relaxed by a learned potential and then loosely by DFT, which in a few left the potential's cell as it was. Where a further search of such a phase's structure and magnetic order ended lower and lowers the hull, that result counts.", "Through its 6 I, Tl shares edges with 2 Tl and 4 Pu. Through its 6 I, Pu shares edges with 4 Tl and 2 Pu.", "The strongest bonds, judged by their lengths, form layers, and the shortest contact between those is I–I at 4.15 Å.", "The formation energy is relative to hcp Tl, distorted δ-Pu (not its usual form, antiferromagnetic in r²SCAN+rVV10, unlike the real metal) and solid I₂.", "Spin–orbit coupling changes the gap by at most a third, and on average narrows the direct gaps by under a third of the least one, so the bands are taken not to be inverted by it."]}, "run_times": {"relaxation_and_ground_state": ["The learned potential PET-OMat, first guess at the structure, which DFT may not use (6 atoms): 9 s on 4 vCPUs (AMD EPYC).", "r²SCAN+rVV10 single point, 4 runs (6 atoms, spin-polarised): from 50 s (80 k-points, light settings) to 2.4 min (36 k-points) on 4 vCPUs (Intel Xeon), summing to 5.0 min.", "r²SCAN+rVV10 single point, 13 runs (spin-polarised): from 25 s (12 atoms, 40 k-points, light settings) to 1.9 min (12 atoms, 64 k-points, light settings) on 16 vCPUs (Intel Xeon), summing to 11 min.", "r²SCAN+rVV10 relaxation, 4 runs (6 atoms, spin-polarised): from 51 s (80 k-points, 2 steps) to 4.3 min (80 k-points, 12 steps) on 16 vCPUs (Intel Xeon), summing to 8.4 min.", "r²SCAN+rVV10 relaxation (12 atoms, 96 k-points, spin-polarised, 4 steps): 16 min on 32 vCPUs (Intel Xeon).", "r²SCAN+rVV10 relaxation, with its SCF unconverged (12 atoms, 96 k-points, spin-polarised, 1 step): 9.6 min on 16 vCPUs (Intel Xeon).", "r²SCAN+rVV10 single point with band energies, 3 runs (12 atoms, spin-polarised): from 6.0 min (24 k-points, bands at 12 k-points) to 10 min (96 k-points, bands at 155 k-points) on 16 vCPUs (Intel Xeon), summing to 27 min.", "r²SCAN+rVV10+SOC single point with band energies, 2 runs (12 atoms, 24 k-points): 39 min (bands at 12 k-points) and 52 min (with a search for the band edges over many further k-points) on 16 vCPUs (Intel Xeon).", "Together these used 48 vCPU-hours."]}}